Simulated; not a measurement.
{"formula": "Ga4Te3", "space_group": "Pnnm", "property": "refractive index and optical absorption", "method": {"name": "r²SCAN+rVV10 by independent particles, moved to HSE06's gap, without excitons, local fields, phonons or spin–orbit coupling", "program": "dft", "known_error": "In our tests on 54 crystals with direct gaps over 1.2 eV, it missed the refractive index measured below the gap by 3% on average, while Abbe numbers were about a quarter too high, and absorption near the edge was often only half the measured."}, "notes": ["If p, d or f levels of Te form a band edge, spin–orbit coupling mixes them, which can shrink the spread between polarisations."], "caution": "Some of these results are doubtful; see the notes after them.", "values": {"refractive_index_at_long_wavelengths": 4.08, "electronic_permittivity": 16.7, "refractive_index_at_589_nm": 4.98, "refractive_index_at_589_nm_by_polarisation": {"along a": 4.99, "along b": 4.71, "along c": 5.23}, "birefringence_at_long_wavelengths": 0.127, "birefringence_at_589_nm": 0.516, "abbe_number": null, "onset_of_direct_absorption_at_1_per_μm_eV": 0.68, "onset_above_band_gap_eV": 0.08, "onset_of_direct_absorption_at_10_per_μm_eV": 1.49, "direct_absorption_at_589_nm_per_μm": 23, "efficiency_of_an_ideal_solar_cell_0.5_μm_thick_by_direct_absorption_percent": 16.6}, "structure": {"cell": {"a": 11.949, "b": 14.713, "c": 4.203}, "sites": [["Ga", "4g", 0.0338, 0.1909, 0], ["Ga", "4g", 0.112, 0.4331, 0], ["Ga", "4g", 0.1454, 0.0508, 0], ["Ga", "4g", 0.1428, 0.7193, 0], ["Te", "4g", 0.3564, 0.4383, 0], ["Te", "4g", 0.3623, 0.1027, 0], ["Te", "4g", 0.3535, 0.7794, 0]], "relaxed_in": "r²SCAN+rVV10", "starting_structure": "a guess, made by putting other elements into another crystal's structure, and relaxing or resizing it with learned potentials"}, "ground_state": {"method": "r²SCAN+rVV10", "program": "dft", "energy_above_hull_meV_per_atom": 85, "magnetic_order": "none"}, "notes_on_the_results": {"notes": ["Every transition is moved up by 0.20 eV, which makes the least direct gap 0.60 eV, as in HSE06. That is also its band gap.", "The transition across r²SCAN+rVV10's least direct gap, at Γ, is allowed: its Kane energy 2|p|²/m is 1.32 eV, as a mean over polarisations (0.00 along a, 4.0 along b and 0.00 along c).", "Some polarisation reaches 1 per μm at 0.60 eV, and at 1.10 eV all of them do, a spread of 0.50 eV. By axis, it is first reached at 1.06 eV along a, 0.60 eV along b and 1.10 eV along c.", "Up to 8 eV, the mean ε₂, smoothed by 0.1 eV, has a peak of 26 at 3.3 eV.", "Light of 589 nm lies above the direct gap, so the index there is the real part of a complex one, which we haven't tested and which can change fast with the wavelength. The mean index rises by 0.3762 from 656 to 486 nm, for an Abbe number of 10.6, which doesn't count, since the crystal absorbs at or near those wavelengths.", "Sunlight (AM1.5G) offers 62.2 mA/cm² above the band gap of 0.60 eV, of which a film 500 nm thick on a mirror, with no reflection at its front, absorbs 55.1. With only the radiative loss of a perfect absorber with that gap, a film's efficiency would be 16.6%.", "The onsets share the error of HSE06's gap. In our tests on 27 semiconductors to which it gave under 1 eV, HSE06 missed the measured gap by 0.2 eV on average.", "The remaining notes are on the crystal's structure and ground state.", "The ground state's band edges weren't searched for again with spin–orbit coupling, so its gap with that may be too wide.", "In r²SCAN+rVV10, a gap as narrow as this crystal's is often half the real one, or less."]}, "run_times": {"this_property": ["HSE06 single point with band energies (28 atoms, 12 k-points, bands at 5 k-points): 42 s on 32 vCPUs (AMD EPYC).", "r²SCAN+rVV10 single point with independent-particle optics (28 atoms, 60 k-points, 30-point k-mesh for the optics, 333 bands, k·p interpolation between the k-points): 70 s on 16 vCPUs (AMD EPYC).", "r²SCAN+rVV10 single point with independent-particle optics (28 atoms, 60 k-points, 1 k-point for the optics, 36 empty bands): 44 s on 16 vCPUs (AMD EPYC).", "Together these used 53 vCPU-minutes."]}}